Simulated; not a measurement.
{"formula": "OsAs2", "space_group": "Pnnm", "property": "elastic stiffness", "method": {"name": "r²SCAN, from the stresses under strains of about 1% with the atoms relaxed, at 0 K", "program": "dft", "known_error": "In our tests of r²SCAN on semiconductors and insulators without moments, the bulk modulus was typically 6% from the measured one (167 crystals), and the shear modulus 4%, mostly too high (57)."}, "notes": ["The constants are the independent ones, in Voigt's notation, with x along a and y in the plane of a and b.", "The first three moduli are a polycrystal's, as Hill's means of Reuss's and Voigt's bounds, and they give the sound speeds and the Debye temperature. The hydrostatic bulk modulus is a single crystal's, in the limit of zero pressure. The minimum conductivity is Cahill's estimate of what vibrations alone would carry in the same solid fully disordered, at high temperature, and isn't the crystal's.", "An elastically stable crystal can still have unstable vibrations.", "The values leave out spin–orbit coupling."], "values": {"bulk_modulus_GPa": 181, "shear_modulus_GPa": 134, "young_modulus_GPa": 322, "poisson_ratio": 0.2, "elastically_stable": true, "elastic_constants_GPa": {"C11": 357, "C12": 113, "C13": 118, "C22": 450, "C23": 48.0, "C33": 289, "C44": 92.5, "C55": 165, "C66": 167}, "density_g_per_cm3": 11.0, "hydrostatic_bulk_modulus_GPa": 178, "bulk_modulus_bounds_GPa": [178, 184], "shear_modulus_bounds_GPa": [129, 139], "universal_anisotropy_index": 0.45, "bulk_over_shear_modulus": 1.35, "young_moduli_along_x_y_z_GPa": [289, 414, 250], "linear_compressibilities_along_x_y_z_per_TPa": [1.44, 1.58, 2.61], "longitudinal_sound_speed_km_per_s": 5.71, "transverse_sound_speed_km_per_s": 3.48, "mean_sound_speed_km_per_s": 3.85, "debye_temperature_K": 445, "minimum_lattice_thermal_conductivity_W_per_m_K": 1.1}, "measured": ["Measured: density 11.191 g/cm³ (loellingite).", "Measured: density 11.21 g/cm³ (omeiite).", "Measured: density 11.19 g/cm³ (marcasite, from X-ray cell)."], "structure": {"cell": {"a": 5.42, "b": 6.208, "c": 3.041}, "sites": [["Os", "2a", 0, 0, 0], ["As", "4g", 0.171, 0.3664, 0]], "relaxed_in": "r²SCAN", "starting_structure": "a measured one from the Crystallography Open Database"}, "ground_state": {"method": "r²SCAN", "program": "dft", "energy_above_hull_meV_per_atom": 0, "magnetic_order": "none"}, "notes_on_the_results": {"notes": ["The remaining notes are on the crystal's structure and ground state.", "At its size, the gap in r²SCAN is typically 20 to 40% too narrow, by our tests, and can be under half the real one."]}, "run_times": {"this_property": ["r²SCAN relaxation in a fixed cell for the elastic constants, 6 runs (6 atoms, 500 k-points): from 8 s to 16 s (both of those: 3 steps) on 16 vCPUs (AMD EPYC), summing to 75 s."]}}